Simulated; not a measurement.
{"material": "amorphous SiO₂/largely crystalline HfO₂ with an oxide layer of 75% Ge and 25% Nb", "family": "dipole layers between amorphous silica and largely crystalline hafnia", "design": {"dopant": "Nb", "codopant": "Ge", "share": 75}, "added_cations_1e14_per_cm2": {"Ge": 5.44, "Nb": 1.81}, "method": "Learned potentials made this structure. NEP89 quenched the two films, and PET-MAD relaxed them, and then, with every mass set to 25 u, melted the middle of the stack at 5000 K, held it at 3200 K for 4.5 ps, cooled it to 1400 K in 9 ps and then to 100 K, and relaxed it. r²SCAN at 500 eV (PAW, Γ point, dipole correction) then relaxed it for up to 12 steps, towards 0.12 eV/Å. Atoms tagged 0 stayed where the potentials put them, and those tagged 2 moved as one body. The undoped stacks' and crystalline oxides' values were calculated beforehand in the DFT code, with the same PAW files. A threshold shift is the vacuum step of a blank, which is the same stack with a layer of HfO₂, less this stack's.", "check_against_measurements": "This method missed its check: for six elements, differences between mean shifts were 0.32 V off, where 0.25 was allowed and predicting no change gives 0.44. That supports a large change's direction, and not its size. The other quantities are unchecked. No measured shift was compared for Ge. No measured shift was compared for Nb.", "limits": "There is no silicon channel, gate metal or fixed charge, and the layer was put at the interface by hand. The potentials have no explicit long-range electrostatics. PET-MAD's energies favour large dipoles more than r²SCAN's do, so it probably exaggerates differences between layers. The slab's free faces can set its gap. The melt's height is fixed by an assumed volume for each oxide, which the added thickness mostly repeats.", "note": "This is one small glass. Its step scatters from glass to glass by 0.6 to 1.2 V, depending on the layer, so only the mean of many is a prediction. A state's shares are as the DFT code divides it among the atoms, and another division would give other shares.", "zero_of_the_shifts": "The blank only adds HfO₂ to HfO₂, which should shift nothing, yet its vacuum step lies 0.26 ± 0.05 V from that of the stack with no layer, for an unknown cause. So the zero of these shifts is unsure by about that much, and those from the blank were mostly more negative than the measured ones. This layer's mean shift is negative from the blank and positive from the stack with no layer, so the calculation doesn't show which way it moves a threshold.", "threshold_shift_of_all_cells_V": {"mean": -0.084, "standard_error": 0.078, "cells": 128, "mean_from_the_stack_with_no_layer": 0.18}, "r2SCAN": {"vacuum_step_hafnia_less_silica_eV": -1.573, "slab_gap_eV": 3.572, "highest_filled_state_shares": {"Si": 0.0, "O": 0.95, "Hf": 0.05, "Nb": 0.0, "Ge": 0.0}, "lowest_empty_state_shares": {"Si": 0.03, "O": 0.33, "Hf": 0.01, "Nb": 0.63, "Ge": 0.01}, "threshold_shift_V": -0.222, "largest_force_left_eV_per_angstrom": 0.112, "dopants": {"Ge": {"effective_coordination_number": 4.09, "oxygen_bond_angstrom": 1.758, "share_of_its_oxygens_on_Si": 0.29, "share_of_its_oxygens_on_Hf": 0.48}, "Nb": {"effective_coordination_number": 4.69, "oxygen_bond_angstrom": 1.915, "share_of_its_oxygens_on_Si": 0.56, "share_of_its_oxygens_on_Hf": 0.22}}, "Si_O_Si_bridges": 41, "oxygens_on_one_Si": 14, "O_O_bonds": 0}, "structure_from_the_learned_potentials": {"cell_angstrom": [10.5, 10.5, 29.0], "elements": "Si O O Si O O Si O O O O O O O O O O O Si Si O Si O O O O Si Si O O Si O O Si Si O Si O Si Si O O O O Si Si O O O O O O O Si Si O O O Si Si Si O O Si O O O Si O O O Si O O O O Hf O O O O Hf O O O O Hf O O O O O O Hf O Hf O O Hf O O O O Hf Hf Hf Hf Hf O Hf Hf Hf Hf O Hf Hf Hf O Hf O O O O Hf O Hf O O O O O O O O O O Hf O O Hf O Hf O O O O O O O O O Nb Ge Ge Ge O O O O O Ge O O O Nb Ge Ge O O", "tags": "0010011010001101100100001001101110110010011110000110110111001001011101011112112111121122221212222122122211212111212211221112211122121222112221121111111111111111111111111", "positions_angstrom": [[9.808, 4.388, 6.045], [6.827, 3.411, 7.839], [6.886, 6.394, 11.64], [0.954, 9.727, 6.493], [6.502, 7.398, 5.497], [6.103, 4.357, 10.341], [2.908, 4.41, 9.103], [2.878, 5.903, 8.401], [8.426, 7.577, 9.864], [0.759, 0.532, 5.507], [5.803, 4.938, 6.049], [9.678, 7.114, 7.501], [4.609, 5.362, 12.469], [2.912, 10.073, 11.42], [9.866, 4.404, 7.66], [3.336, 8.479, 9.307], [9.787, 1.38, 11.846], [4.779, 7.23, 7.334], [6.358, 0.833, 6.481], [9.766, 0.094, 10.882], [8.28, 4.0, 5.651], [10.03, 7.358, 5.938], [0.396, 3.266, 5.553], [7.738, 0.859, 7.38], [4.788, 2.369, 12.085], [0.888, 8.255, 5.812], [6.811, 3.658, 6.243], [0.9, 6.291, 11.49], [0.752, 0.008, 10.237], [4.859, 0.7, 7.197], [0.018, 4.256, 9.164], [4.846, 6.516, 9.898], [5.873, 0.081, 11.591], [3.263, 0.778, 7.631], [5.799, 3.376, 9.087], [3.058, 4.426, 10.725], [3.914, 7.117, 8.677], [10.159, 9.804, 7.515], [5.334, 9.375, 12.493], [6.037, 6.415, 6.692], [4.265, 3.652, 8.658], [0.24, 2.52, 14.758], [5.854, 1.862, 9.671], [1.501, 3.646, 8.82], [5.496, 5.666, 11.136], [0.844, 1.93, 6.358], [7.196, 6.24, 7.851], [6.655, 10.052, 5.5], [10.175, 5.834, 5.371], [2.046, 2.035, 11.448], [0.445, 5.565, 10.084], [2.39, 1.992, 6.921], [1.783, 7.632, 11.181], [2.176, 0.716, 10.546], [7.415, 8.677, 5.894], [9.913, 6.718, 12.07], [9.498, 3.425, 10.168], [3.072, 0.962, 9.226], [9.21, 0.554, 8.026], [8.287, 7.394, 8.269], [8.968, 2.747, 11.569], [6.299, 2.237, 5.636], [8.869, 8.301, 5.25], [3.077, 8.548, 10.922], [10.222, 1.77, 7.557], [7.419, 2.294, 11.662], [4.444, 8.23, 11.763], [5.992, 1.669, 11.262], [7.6, 8.695, 7.536], [8.843, 0.385, 9.584], [2.43, 9.941, 7.161], [9.347, 3.24, 14.443], [5.916, 3.708, 15.788], [8.208, 7.087, 14.043], [4.87, 3.524, 18.182], [6.397, 9.14, 23.739], [2.916, 9.696, 18.377], [2.956, 5.507, 19.969], [2.899, 9.143, 23.741], [6.811, 2.916, 19.96], [6.982, 6.167, 15.97], [10.114, 9.519, 18.376], [4.699, 5.921, 17.742], [4.643, 6.737, 21.737], [5.784, 0.799, 15.735], [5.437, 8.522, 18.886], [4.642, 2.739, 23.313], [9.895, 6.701, 23.698], [1.145, 9.462, 21.928], [2.895, 3.888, 23.75], [2.893, 1.067, 15.283], [6.393, 1.446, 23.684], [4.695, 6.893, 14.698], [2.896, 0.077, 22.207], [1.138, 1.492, 21.728], [6.397, 0.078, 22.211], [4.641, 1.487, 21.727], [4.061, 9.378, 16.644], [9.897, 0.081, 22.214], [9.897, 9.145, 23.746], [9.974, 5.403, 20.091], [4.646, 9.46, 21.922], [8.146, 1.49, 21.732], [4.647, 7.993, 23.317], [1.206, 1.791, 19.53], [8.129, 1.314, 19.535], [1.143, 2.739, 23.318], [3.178, 5.581, 14.058], [6.39, 3.888, 23.74], [1.102, 6.691, 19.688], [8.176, 4.448, 19.647], [2.974, 4.354, 18.143], [8.148, 7.994, 23.318], [7.16, 1.645, 17.648], [6.394, 5.328, 22.217], [2.894, 5.329, 22.223], [4.736, 6.845, 19.606], [9.966, 0.326, 20.005], [1.146, 7.996, 23.323], [9.893, 1.449, 23.688], [1.449, 5.891, 17.796], [8.198, 9.98, 18.226], [4.473, 0.685, 18.267], [9.895, 5.331, 22.224], [8.149, 6.74, 21.736], [2.011, 2.775, 15.512], [6.618, 8.858, 16.104], [6.333, 0.384, 20.006], [8.146, 4.214, 21.931], [8.15, 9.462, 21.925], [3.006, 4.502, 15.946], [2.896, 6.7, 23.694], [10.264, 8.089, 19.589], [2.891, 1.446, 23.679], [1.145, 4.215, 21.936], [6.399, 6.698, 23.688], [6.133, 10.006, 17.797], [4.568, 9.694, 13.878], [4.641, 4.211, 21.926], [8.144, 2.742, 23.318], [9.893, 3.89, 23.75], [4.914, 2.054, 19.675], [2.932, 2.874, 19.707], [1.141, 6.742, 21.74], [9.152, 9.346, 11.708], [2.673, 0.298, 20.098], [9.521, 2.817, 19.404], [6.372, 5.622, 20.092], [1.642, 2.918, 17.55], [9.408, 4.613, 15.322], [9.216, 3.675, 12.88], [6.333, 7.655, 14.789], [6.793, 2.218, 16.04], [1.075, 7.055, 16.488], [5.946, 4.746, 17.235], [1.174, 0.361, 18.097], [1.867, 6.845, 15.012], [7.595, 4.636, 17.803], [1.678, 5.574, 12.68], [8.13, 2.265, 14.927], [4.238, 0.032, 15.356], [6.693, 8.605, 13.01], [2.838, 7.982, 19.421], [9.774, 7.13, 16.454], [8.326, 7.601, 11.808], [8.696, 6.16, 15.473], [3.254, 3.201, 11.974], [2.895, 3.523, 13.66], [1.253, 8.615, 17.278]]}, "structure_after_r2SCAN": {"cell_angstrom": [10.5, 10.5, 29.0], "elements": "Si O O Si O O Si O O O O O O O O O O O Si Si O Si O O O O Si Si O O Si O O Si Si O Si O Si Si O O O O Si Si O O O O O O O Si Si O O O Si Si Si O O Si O O O Si O O O Si O O O O Hf O O O O Hf O O O O Hf O O O O O O Hf O Hf O O Hf O O O O Hf Hf Hf Hf Hf O Hf Hf Hf Hf O Hf Hf Hf O Hf O O O O Hf O Hf O O O O O O O O O O Hf O O Hf O Hf O O O O O O O O O Nb Ge Ge Ge O O O O O Ge O O O Nb Ge Ge O O", "tags": "0010011010001101100100001001101110110010011110000110110111001001011101011112112111121122221212222122122211212111212211221112211122121222112221121111111111111111111111111", "positions_angstrom": [[9.808, 4.388, 6.045], [6.827, 3.411, 7.839], [7.023, 6.419, 11.59], [0.954, 9.727, 6.493], [6.502, 7.398, 5.497], [6.158, 4.406, 10.292], [2.919, 4.417, 9.105], [2.878, 5.903, 8.401], [8.497, 7.623, 9.837], [0.759, 0.532, 5.507], [5.803, 4.938, 6.049], [9.678, 7.114, 7.501], [4.736, 5.486, 12.389], [2.904, 10.091, 11.418], [9.866, 4.404, 7.66], [3.36, 8.499, 9.287], [9.814, 1.413, 11.848], [4.779, 7.23, 7.334], [6.358, 0.833, 6.481], [9.82, 0.149, 10.855], [8.28, 4.0, 5.651], [10.03, 7.358, 5.938], [0.396, 3.266, 5.553], [7.738, 0.859, 7.38], [4.861, 2.4, 12.057], [0.888, 8.255, 5.812], [6.811, 3.658, 6.243], [1.001, 6.268, 11.49], [0.788, 0.11, 10.179], [4.859, 0.7, 7.197], [0.053, 4.262, 9.145], [4.903, 6.566, 9.867], [6.002, 0.146, 11.479], [3.263, 0.778, 7.631], [5.806, 3.409, 9.072], [3.107, 4.462, 10.718], [3.914, 7.117, 8.677], [10.159, 9.804, 7.515], [5.463, 9.46, 12.387], [6.037, 6.415, 6.692], [4.265, 3.652, 8.658], [0.576, 2.801, 14.681], [5.917, 1.913, 9.659], [1.528, 3.635, 8.811], [5.625, 5.741, 11.07], [0.844, 1.93, 6.358], [7.196, 6.24, 7.851], [6.655, 10.052, 5.5], [10.175, 5.834, 5.371], [2.119, 2.069, 11.463], [0.515, 5.545, 10.086], [2.39, 1.992, 6.921], [1.894, 7.603, 11.173], [2.22, 0.76, 10.54], [7.415, 8.677, 5.894], [10.024, 6.724, 12.048], [9.53, 3.41, 10.105], [3.126, 0.983, 9.227], [9.21, 0.554, 8.026], [8.287, 7.394, 8.269], [9.049, 2.804, 11.544], [6.299, 2.237, 5.636], [8.869, 8.301, 5.25], [3.131, 8.582, 10.904], [10.222, 1.77, 7.557], [7.484, 2.416, 11.688], [4.527, 8.32, 11.719], [6.089, 1.744, 11.24], [7.6, 8.695, 7.536], [8.852, 0.413, 9.588], [2.43, 9.941, 7.161], [9.678, 3.488, 14.321], [6.348, 4.115, 15.548], [8.429, 7.326, 13.946], [5.333, 3.922, 17.936], [6.917, 9.63, 23.502], [3.346, 10.142, 18.151], [3.436, 5.963, 19.757], [3.419, 9.633, 23.504], [7.306, 3.366, 19.74], [7.33, 6.538, 15.938], [10.587, 9.99, 18.142], [5.139, 6.304, 17.549], [5.164, 7.228, 21.499], [6.126, 1.176, 15.403], [6.075, 8.887, 18.731], [5.162, 3.23, 23.075], [10.415, 7.191, 23.46], [1.666, 9.952, 21.69], [3.416, 4.378, 23.513], [3.204, 1.304, 15.288], [6.913, 1.937, 23.446], [4.997, 7.076, 14.618], [3.416, 0.567, 21.97], [1.658, 1.982, 21.49], [6.918, 0.568, 21.973], [5.162, 1.977, 21.49], [4.536, 9.676, 16.515], [10.417, 0.572, 21.976], [10.417, 9.635, 23.508], [10.483, 5.885, 19.849], [5.167, 9.95, 21.684], [8.666, 1.981, 21.494], [5.167, 8.484, 23.08], [1.683, 2.247, 19.308], [8.606, 1.778, 19.299], [1.663, 3.23, 23.08], [3.423, 5.771, 13.946], [6.91, 4.378, 23.503], [1.596, 7.168, 19.458], [8.677, 4.903, 19.42], [3.445, 4.783, 17.972], [8.668, 8.484, 23.081], [7.438, 2.033, 17.47], [6.914, 5.818, 21.979], [3.414, 5.819, 21.986], [5.246, 7.268, 19.379], [10.459, 0.799, 19.773], [1.666, 8.486, 23.085], [10.414, 1.939, 23.451], [1.927, 6.337, 17.581], [8.692, 10.468, 17.961], [4.944, 1.054, 18.05], [10.416, 5.821, 21.987], [8.669, 7.23, 21.498], [2.33, 3.026, 15.469], [7.015, 9.229, 15.908], [6.837, 0.824, 19.798], [8.666, 4.704, 21.693], [8.67, 9.953, 21.688], [3.36, 4.781, 15.799], [3.416, 7.191, 23.456], [10.786, 8.588, 19.377], [3.412, 1.936, 23.441], [1.665, 4.705, 21.698], [6.919, 7.188, 23.451], [6.617, 10.378, 17.604], [4.789, 9.864, 13.792], [5.161, 4.701, 21.688], [8.664, 3.232, 23.08], [10.413, 4.381, 23.512], [5.42, 2.471, 19.422], [3.453, 3.312, 19.502], [1.662, 7.232, 21.502], [9.303, 9.363, 11.668], [3.16, 0.754, 19.864], [9.995, 3.272, 19.167], [6.892, 6.072, 19.852], [2.001, 3.374, 17.481], [9.721, 4.909, 15.115], [9.452, 3.81, 12.746], [6.585, 7.932, 14.708], [7.102, 2.571, 15.842], [1.452, 7.448, 16.267], [6.414, 5.15, 17.011], [1.645, 0.817, 17.851], [2.198, 7.19, 14.776], [8.073, 4.957, 17.577], [1.775, 5.569, 12.691], [8.512, 2.491, 14.841], [4.602, 0.332, 15.217], [6.837, 8.693, 12.854], [3.354, 8.431, 19.163], [10.148, 7.42, 16.27], [8.463, 7.638, 11.774], [9.026, 6.442, 15.365], [3.332, 3.239, 11.95], [3.136, 3.659, 13.627], [1.638, 9.035, 16.999]]}, "run_times": ["melt and quench of 2 cells with the learned potential PET-MAD, 64 runs (169 atoms): 3,325 to 6,371 s each on 4 vCPUs (AMD EPYC, Intel Xeon).", "r²SCAN relaxation, 128 runs (169 atoms): 109 to 1,990 s each on 16 vCPUs (AMD EPYC, Intel Xeon).", "HSE06 single point, 4 runs (169 atoms): 419 to 728 s each on 16 vCPUs (AMD EPYC, Intel Xeon)."]}